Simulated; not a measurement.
{"formula": "Cu2VO5", "space_group": "Pnnm", "property": "a calculation that gave no result", "of": {"calculation": "magnetocrystalline anisotropy", "settings": {"functional": "r2SCAN", "self-consistent": false}}, "method": {"name": "magnetocrystalline anisotropy, for the crystal as relaxed in r²SCAN", "program": "dft"}, "notes": ["The remaining notes are on the crystal's structure and ground state.", "r²SCAN can choose the wrong magnetic order, or give one to a crystal that really has none."], "caution": "The crystal's structure or ground state is in some doubt; see the notes after the results.", "structure": {"cell": {"a": 8.072, "b": 9.13, "c": 5.629}, "sites": [["Cu", "4e", 0, 0, 0.248], ["Cu", "4g", 0.3557, 0.1005, 0], ["V", "4g", 0.2685, 0.7449, 0], ["O", "4g", 0.1259, 0.07, 0], ["O", "4g", 0.3705, 0.5712, 0], ["O", "4g", 0.4069, 0.8947, 0], ["O", "8h", 0.1501, 0.7548, 0.2415]], "relaxed_in": "r²SCAN", "starting_structure": "a calculated one from the Alexandria database"}, "ground_state": {"method": "r²SCAN", "program": "dft", "energy_above_hull_meV_per_atom": 53, "magnetic_order": "antiferromagnetic"}, "notes_on_the_results": {"notes": ["The anisotropy is not settled, since the spins' response to spin–orbit coupling could not be solved in second variation. Self-consistent runs, which don't need that response, weren't made.", "The remaining notes are on the crystal's structure and ground state.", "Without a U, the gap in r²SCAN of a compound with moments on an open d shell can be several times too narrow."]}, "run_times": {"this_calculation": ["r²SCAN single point with force-theorem magnetic anisotropy, stopped by an error (32 atoms, 54 k-points, spin-polarised): 3.3 min on 16 vCPUs (AMD EPYC).", "r²SCAN single point (32 atoms, 54 k-points, spin-polarised): 87 s on 16 vCPUs (AMD EPYC).", "pymatgen, Ewald sums of magnetic dipoles: 1 s on 4 vCPUs (Intel Xeon).", "Together these used 76 vCPU-minutes."]}}